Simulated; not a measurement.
{"formula": "EuTiO3", "space_group": "Pm-3m", "property": "plasma frequency and Fermi velocity", "method": {"name": "r²SCAN", "program": "The DFT code and BoltzTraP2 26.3.1", "known_error": "In our tests on 28 metals, its plasma frequencies missed the measured ones by 13% in the median and were mostly too high, most of all in the magnets Fe and FeSn, at 1.7 and 2.6 times the measured."}, "notes": ["BoltzTraP2 interpolated the bands from 165 irreducible k-points. The sums over the Fermi surface are at 300 K, without spin–orbit coupling. The plasma frequency is Drude's, unscreened. All electrons are taken to have one mean free path λ, which isn't calculated. Correlations that make electrons heavier are left out.", "r²SCAN puts europium's filled 4f states too high, so the real crystal may be a semiconductor, with no Fermi surface.", "These are the figures of the magnetic order that is given, and can change much with that order.", "The remaining notes are on the crystal's structure and ground state.", "A real form can lie above another if it is made at high pressure or temperature. DFT can also misrank two forms, as r²SCAN puts rutile above anatase, and hcp Co above bcc.", "r²SCAN can make the volume of a compound of divalent Eu 5% too small.", "r²SCAN can choose the wrong magnetic order in a metal."], "caution": "Some of these results are doubtful; see the notes after them.", "values": {"plasma_frequency_eV": 0.74, "rms_fermi_velocity_1e5_m_per_s": 1.16, "resistivity_times_mean_free_path_1e-16_ohm_m2": 163}, "structure": {"cell": {"a": 3.899}, "sites": [["Eu", "1a", 0, 0, 0], ["Ti", "1b", 0.5, 0.5, 0.5], ["O", "3c", 0, 0.5, 0.5]], "relaxed_in": "r²SCAN", "starting_structure": "a measured one from the Crystallography Open Database"}, "ground_state": {"method": "r²SCAN", "program": "dft", "energy_above_hull_meV_per_atom": 15, "magnetic_order": "antiferromagnetic", "kind_of_order_is_decided_in_this_method": false}, "notes_on_the_results": {"notes": ["A gap has been measured in this crystal, though the bands that are used here have none. So it may really be no metal, and the results hold only for the calculated state.", "On their own k-mesh, these sums have 0.18 states per eV and atom at the Fermi level.", "In this method it has few carriers, whose number rests on a slight overlap of the bands, so these figures are only rough.", "The remaining notes are on the crystal's structure and ground state.", "The crystal lies 15 meV per atom above another structure of this formula, one built by analogy with a form of CaTiO₃, in space group Pnma.", "The magnetic order is undecided, since the lowest states are too close to rank with confidence.", "r²SCAN puts europium's filled 4f states too high, which often closes a gap. In that functional the crystal's electrons nearly fill whole bands, so the real one may well be a semiconductor."]}, "run_times": {"this_property": ["r²SCAN single point with band energies (10 atoms, 9×9×9 k-mesh, bands at 35 k-points, spin-polarised): 17 s on 4 vCPUs (AMD EPYC).", "r²SCAN single point with band energies, 4 runs (10 atoms, 9×9×9 k-mesh, spin-polarised): from 9 s (bands at 72 k-points) to 24 s (bands at 320 k-points) on 16 vCPUs (AMD EPYC), summing to 65 s.", "BoltzTraP2, band interpolation and Boltzmann transport, 3 runs (10 atoms, 20 bands): from 9 s (35 irreducible k-points) to 10 s (72 irreducible k-points) on 4 vCPUs (AMD EPYC), summing to 28 s.", "Together these used 20 vCPU-minutes."]}}